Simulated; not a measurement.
{"formula": "CaAg2ZrF8", "space_group": "Pmmm", "property": "spin–orbit splittings at the band edges", "method": {"name": "r²SCAN with spin–orbit coupling", "program": "dft", "known_error": "In our tests on 11 semiconductors with no atom heavier than tellurium, r²SCAN's split-off energies were typically 5% under the measured ones (in Carrier and Wei, arXiv:cond-mat/0403409), while its gaps are usually too narrow, and its spin splittings have had only one test against measurement (Sakano et al., arXiv:1205.3005)."}, "notes": ["The bands, and so the gap, were made self-consistent with spin–orbit coupling, with no atom moved.", "The crystal has an inversion, which with time reversal keeps every level twofold, so no band's spins are split.", "Coordinates of k are in the reciprocal axes of the conventional cell.", "The remaining notes are on the crystal's structure and ground state.", "r²SCAN puts Cu's and Ag's filled d levels too high, so such a compound's gap is typically 1 to 2 eV too narrow, and can close."], "values": {"r²SCAN_gap_without_the_coupling_eV": 2.97, "r²SCAN_gap_with_the_coupling_eV": 2.9, "valence_top_at": "zone-boundary point k = (0.5, 0, 0.5)", "conduction_bottom_at": "Γ", "valence_spin_splitting_meV": 0, "valence_spin_splitting_coefficient_α_eV_Å": 0, "conduction_spin_splitting_meV": 0, "conduction_spin_splitting_coefficient_α_eV_Å": 0}, "structure": {"cell": {"a": 3.732, "b": 5.867, "c": 7.608}, "sites": [["Ag", "2q", 0, 0, 0.235], ["Ca", "1f", 0.5, 0.5, 0], ["Zr", "1h", 0.5, 0.5, 0.5], ["F", "2m", 0, 0.2729, 0], ["F", "2n", 0, 0.3023, 0.5], ["F", "4v", 0.5, 0.2889, 0.2815]], "relaxed_in": "r²SCAN", "starting_structure": "a calculated one from the Alexandria database"}, "ground_state": {"method": "r²SCAN", "program": "dft", "energy_above_hull_meV_per_atom": 61, "magnetic_order": "none"}, "notes_on_the_results": {"notes": ["Without the coupling, neither edge is a threefold level that lies clear of the other bands, so no split-off energy is given."]}, "run_times": {"this_property": ["r²SCAN+SOC single point with band energies (12 atoms, 48 k-points, with a search for the band edges over many further k-points): 9 s on 16 vCPUs (AMD EPYC)."]}}